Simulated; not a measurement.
{"series": "Ions by the loss of nPr from MMe(nPr), in the gas", "what_changes": "the central atom, M", "about": "These values are gathered from the members' own records, and the series may have further members that aren't given here. A pair of members is compared in the methods that have both. The methods disagree on it if two put it in opposite orders, each by more than any stated margin, and it's otherwise too close to tell if one is within that margin. Signs are counted likewise. A percentage is null where the mean size is within the margin. Agreement between methods doesn't show that they're right.", "quantities": [{"quantity": "the threshold at 0 K of dissociative attachment, with the electron on what is lost, in eV", "methods_and_checks": ["A threshold is the least energy that an electron has to bring for the parts at rest, with no barrier or resonance calculated, and a negative one means that the step gives out energy. Single points in PySCF, in a triple-zeta basis with diffuse functions (quadruple zeta for CCSD(T)), on ωB97X-D3(BJ) structures, with a shared spin–orbit shift and, unless the value is vertical, zero-point energy. A member may never have been made. Each ion has the lowest form that any start reached. Other isomers weren't searched for, and may lie lower. Thresholds of attachment aren't checked against measurements."], "members": [{"member": "e⁻ + ZnMe(nPr) → ZnMe + nPr⁻", "ωB97M-V": 2.99, "PBE0-D3(BJ)": 2.96, "r²SCAN-D4": 2.89, "B2GP-PLYP-D3(BJ)": 2.99, "CCSD(T)": 3.09}, {"member": "e⁻ + AlMe(nPr) → AlMe + nPr⁻", "ωB97M-V": 1.61, "PBE0-D3(BJ)": 1.92, "r²SCAN-D4": 1.96, "B2GP-PLYP-D3(BJ)": 1.78, "CCSD(T)": 1.64}, {"member": "e⁻ + GaMe(nPr) → GaMe + nPr⁻", "ωB97M-V": 1.25, "PBE0-D3(BJ)": 1.43, "r²SCAN-D4": 1.44, "B2GP-PLYP-D3(BJ)": 1.36, "CCSD(T)": 1.24}, {"member": "e⁻ + InMe(nPr) → InMe + nPr⁻", "ωB97M-V": 1.0, "PBE0-D3(BJ)": 1.1, "r²SCAN-D4": 1.1, "B2GP-PLYP-D3(BJ)": 1.0, "CCSD(T)": 0.92}], "agreement": {"margin": 0.05, "all methods": {"on_each_member's_sign": {"agree": 4, "disagree": 0}, "on_each_pair's_order": {"agree": 6, "disagree": 0}}, "PBE0-D3(BJ) against ωB97M-V": {"on_each_member's_sign": {"agree": 4, "disagree": 0}, "on_each_pair's_order": {"agree": 6, "disagree": 0}, "mean_difference": 0.14, "mean_absolute_difference_as_percent_of_the_mean_size": 9.1, "mean_absolute_difference_in_changes_between_members_as_percent_of_their_mean_size": 17.4}, "r²SCAN-D4 against ωB97M-V": {"on_each_member's_sign": {"agree": 4, "disagree": 0}, "on_each_pair's_order": {"agree": 6, "disagree": 0}, "mean_difference": 0.135, "mean_absolute_difference_as_percent_of_the_mean_size": 10.8, "mean_absolute_difference_in_changes_between_members_as_percent_of_their_mean_size": 22.7}, "B2GP-PLYP-D3(BJ) against ωB97M-V": {"on_each_member's_sign": {"agree": 4, "disagree": 0}, "on_each_pair's_order": {"agree": 6, "disagree": 0}, "mean_difference": 0.07, "mean_absolute_difference_as_percent_of_the_mean_size": 4.1, "mean_absolute_difference_in_changes_between_members_as_percent_of_their_mean_size": 9.8}, "CCSD(T) against ωB97M-V": {"on_each_member's_sign": {"agree": 4, "disagree": 0}, "on_each_pair's_order": {"agree": 6, "disagree": 0}, "mean_difference": 0.01, "mean_absolute_difference_as_percent_of_the_mean_size": 3.2, "mean_absolute_difference_in_changes_between_members_as_percent_of_their_mean_size": 9.2}}}, {"quantity": "the threshold at 0 K of dissociative ionisation, in eV", "methods_and_checks": ["A threshold is the least energy that an electron has to bring for the parts at rest, with no barrier or resonance calculated, and a negative one means that the step gives out energy. Single points in PySCF, in a triple-zeta basis with diffuse functions (quadruple zeta for CCSD(T)), on ωB97X-D3(BJ) structures, with a shared spin–orbit shift and, unless the value is vertical, zero-point energy. A member may never have been made. Each ion has the lowest form that any start reached. Other isomers weren't searched for, and may lie lower. The check that follows covers only the members that are marked as within it. On 16 measured thresholds of dissociative ionisation (of halomethanes, three hydrides and three carbonyls), ωB97M-V is off by a mean of 0.25 eV (2.1%), which passes the limit of 3% that was set beforehand, as do its trends."], "members": [{"member": "e⁻ + ZnMe(nPr) → ZnMe⁺ + nPr + 2 e⁻", "ωB97M-V": 10.17, "PBE0-D3(BJ)": 10.08, "r²SCAN-D4": 10.13, "B2GP-PLYP-D3(BJ)": 10.09, "CCSD(T)": 10.3}, {"member": "e⁻ + AlMe(nPr) → AlMe⁺ + nPr + 2 e⁻", "ωB97M-V": 9.27, "PBE0-D3(BJ)": 9.38, "r²SCAN-D4": 9.31, "B2GP-PLYP-D3(BJ)": 9.31, "CCSD(T)": 9.47}, {"member": "e⁻ + GaMe(nPr) → GaMe⁺ + nPr + 2 e⁻", "ωB97M-V": 8.99, "PBE0-D3(BJ)": 8.97, "r²SCAN-D4": 8.95, "B2GP-PLYP-D3(BJ)": 8.99, "CCSD(T)": 9.11}, {"member": "e⁻ + InMe(nPr) → InMe⁺ + nPr + 2 e⁻", "ωB97M-V": 8.34, "PBE0-D3(BJ)": 8.21, "r²SCAN-D4": 8.14, "B2GP-PLYP-D3(BJ)": 8.18, "CCSD(T)": 8.32}], "agreement": {"margin": 0.05, "all methods": {"on_each_member's_sign": {"agree": 4, "disagree": 0}, "on_each_pair's_order": {"agree": 6, "disagree": 0}}, "PBE0-D3(BJ) against ωB97M-V": {"on_each_member's_sign": {"agree": 4, "disagree": 0}, "on_each_pair's_order": {"agree": 6, "disagree": 0}, "mean_difference": -0.0325, "mean_absolute_difference_as_percent_of_the_mean_size": 1.0, "mean_absolute_difference_in_changes_between_members_as_percent_of_their_mean_size": 13.7}, "r²SCAN-D4 against ωB97M-V": {"on_each_member's_sign": {"agree": 4, "disagree": 0}, "on_each_pair's_order": {"agree": 6, "disagree": 0}, "mean_difference": -0.06, "mean_absolute_difference_as_percent_of_the_mean_size": 0.9, "mean_absolute_difference_in_changes_between_members_as_percent_of_their_mean_size": 12.5}, "B2GP-PLYP-D3(BJ) against ωB97M-V": {"on_each_member's_sign": {"agree": 4, "disagree": 0}, "on_each_pair's_order": {"agree": 6, "disagree": 0}, "mean_difference": -0.05, "mean_absolute_difference_as_percent_of_the_mean_size": 0.8, "mean_absolute_difference_in_changes_between_members_as_percent_of_their_mean_size": 11.8}, "CCSD(T) against ωB97M-V": {"on_each_member's_sign": {"agree": 4, "disagree": 0}, "on_each_pair's_order": {"agree": 6, "disagree": 0}, "mean_difference": 0.108, "mean_absolute_difference_as_percent_of_the_mean_size": 1.3, "mean_absolute_difference_in_changes_between_members_as_percent_of_their_mean_size": 11.6}}}, {"quantity": "the threshold at 0 K of dissociative attachment, with the electron on what remains, in eV", "methods_and_checks": ["A threshold is the least energy that an electron has to bring for the parts at rest, with no barrier or resonance calculated, and a negative one means that the step gives out energy. Single points in PySCF, in a triple-zeta basis with diffuse functions (quadruple zeta for CCSD(T)), on ωB97X-D3(BJ) structures, with a shared spin–orbit shift and, unless the value is vertical, zero-point energy. A member may never have been made. Each ion has the lowest form that any start reached. Other isomers weren't searched for, and may lie lower. Thresholds of attachment aren't checked against measurements."], "members": [{"member": "e⁻ + ZnMe(nPr) → ZnMe⁻ + nPr", "ωB97M-V": 2.11, "PBE0-D3(BJ)": 2.02, "r²SCAN-D4": 1.96, "B2GP-PLYP-D3(BJ)": 2.09, "CCSD(T)": 2.21}, {"member": "e⁻ + InMe(nPr) → InMe⁻ + nPr", "ωB97M-V": 0.83, "PBE0-D3(BJ)": 0.7, "r²SCAN-D4": 0.59, "B2GP-PLYP-D3(BJ)": 0.75, "CCSD(T)": 0.74}], "agreement": {"margin": 0.05, "all methods": {"on_each_member's_sign": {"agree": 2, "disagree": 0}, "on_each_pair's_order": {"agree": 1, "disagree": 0}}, "PBE0-D3(BJ) against ωB97M-V": {"on_each_member's_sign": {"agree": 2, "disagree": 0}, "on_each_pair's_order": {"agree": 1, "disagree": 0}, "mean_difference": -0.11, "mean_absolute_difference_as_percent_of_the_mean_size": 7.5, "mean_absolute_difference_in_changes_between_members_as_percent_of_their_mean_size": 3.1}, "r²SCAN-D4 against ωB97M-V": {"on_each_member's_sign": {"agree": 2, "disagree": 0}, "on_each_pair's_order": {"agree": 1, "disagree": 0}, "mean_difference": -0.195, "mean_absolute_difference_as_percent_of_the_mean_size": 13.3, "mean_absolute_difference_in_changes_between_members_as_percent_of_their_mean_size": 7.0}, "B2GP-PLYP-D3(BJ) against ωB97M-V": {"on_each_member's_sign": {"agree": 2, "disagree": 0}, "on_each_pair's_order": {"agree": 1, "disagree": 0}, "mean_difference": -0.05, "mean_absolute_difference_as_percent_of_the_mean_size": 3.4, "mean_absolute_difference_in_changes_between_members_as_percent_of_their_mean_size": 4.7}, "CCSD(T) against ωB97M-V": {"on_each_member's_sign": {"agree": 2, "disagree": 0}, "on_each_pair's_order": {"agree": 1, "disagree": 0}, "mean_difference": 0.005, "mean_absolute_difference_as_percent_of_the_mean_size": 6.5, "mean_absolute_difference_in_changes_between_members_as_percent_of_their_mean_size": 14.8}}}]}